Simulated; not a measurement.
{"formula": "C11H13NO3", "space_group": "P-1", "property": "relaxed structure and formation energy", "method": {"name": "r²SCAN+rVV10", "program": "dft", "known_error": "On molecular and organic crystals with hydrogen in our tests, none with a Hubbard U, it put 14 formation energies 0.1 eV per atom below their measured enthalpies, and made volumes 5% too small, on average. Its competing phases and elements may have used any of our builds. Put on one zero, their energies agreed within 0.13 meV per atom in nine of ten, but about one magnetic run in fifty ended in another state."}, "notes": ["The hull is built from a list of measured and predicted phases of these elements, in the same method. Most of those were relaxed by a learned potential and then loosely by DFT, which in a few left the potential's cell as it was.", "The formation energy leaves out zero-point energy, which matters with so much hydrogen, and in our tests those of compounds rich in N–H bonds lay 0.06 to 0.19 eV per atom below their measured enthalpies.", "The cohesive energy is relative to free atoms, and not to free molecules.", "An organic compound can lie far above the hull and still keep, since its bonds change only over high barriers.", "The groups are judged by their atoms' distances, and leave out bonds to metals.", "A label such as C1 counts that element's sites, in the structure's order.", "The formation energy is relative to graphite, H₂ molecules, O₂ molecules and N₂ molecules.", "Our list of phases has no other structure of this formula, so none was compared.", "In a crystal of molecules, the gap in r²SCAN+rVV10 was typically 35 to 45% narrower than by G₀W₀ in our tests."], "values": {"formation_energy_eV_per_atom": -0.296, "energy_above_hull_meV_per_atom": 147, "cohesive_energy_eV_per_atom": 4.89, "band_gap_eV": 3.19, "gap_is_direct": true, "least_direct_gap_eV": 3.19, "density_g_per_cm3": 1.43, "volume_Å3_per_atom": 8.6, "magnetic_order": "none", "covalent_groups_of_non_metals_per_formula_unit": {"C11H13NO3": 1}, "dimensions_of_bonding": 0, "is_polar": false, "nearest_neighbours_Å": {"H–N": 1.02, "C–H": 1.08, "C–O": 1.22, "C–C": 1.38}, "neighbours": {"C1": "1 O at 1.23 Å, 1 N at 1.37 Å and 1 C at 1.50 Å", "C2 and C5": "3 H at 1.09 Å and 1 C at 1.50 to 1.51 Å", "C3": "2 C at 1.40 Å and 1 N at 1.40 Å", "C4, C7, C8 and C11": "1 H at 1.08 Å and 2 C at 1.38 to 1.40 Å (C–C–C 119 to 121°)", "C6": "2 H at 1.09 Å (109° apart), 1 O at 1.44 Å and 1 C at 1.51 Å (O–C–C 106°)", "C9": "3 C (1 at 1.39, 1 at 1.40 and 1 at 1.48 Å)", "C10": "2 O at 1.22 and 1.33 Å (124° apart) and 1 C at 1.48 Å", "H1, H2, H3, H5, H6, H7, H8, H9, H10, H11, H12 and H13": "1 C at 1.08 to 1.09 Å", "H4": "1 N at 1.02 Å, facing 1 O at 2.02 Å (N–H···O 161°)", "O1 and O2": "1 C at 1.22 to 1.23 Å", "O3": "2 C at 1.33 and 1.44 Å (118° apart)", "N": "1 H at 1.02 Å and 2 C at 1.37 and 1.40 Å (C–N–C 128°)"}, "lowest_mixture_of_other_formulas": [{"formula": "C", "share_of_atoms": 0.357}, {"formula": "NH3·H2O", "space_group": "Pbca", "share_of_atoms": 0.25, "formation_energy_eV_per_atom": -0.675}, {"formula": "H2O", "space_group": "R-3", "share_of_atoms": 0.214, "formation_energy_eV_per_atom": -1.067, "structure_is_from": "the Materials Project"}, {"formula": "CH4", "space_group": "I-43m", "share_of_atoms": 0.179, "formation_energy_eV_per_atom": -0.258, "structure_is_from": "the Materials Project"}], "energy_above_that_mixture_meV_per_atom": 147}, "structure": {"cell": {"a": 5.588, "b": 8.501, "c": 10.38, "alpha": 92.44, "beta": 101.37, "gamma": 93.99}, "sites": [["C", "2i", 0.0457, 0.2506, 0.4281], ["C", "2i", 0.1072, 0.4737, 0.8064], ["C", "2i", 0.1973, 0.9599, 0.7265], ["C", "2i", 0.2137, 0.0372, 0.8499], ["C", "2i", 0.2801, 0.3544, 0.4507], ["C", "2i", 0.3465, 0.5713, 0.8173], ["C", "2i", 0.3798, -0.0058, 0.6544], ["C", "2i", 0.405, 0.8223, 0.1704], ["C", "2i", 0.4114, 0.1457, 0.9008], ["C", "2i", 0.4236, 0.2289, 0.0308], ["C", "2i", 0.4234, 0.8978, 0.2932], ["H", "2i", 0.0421, 0.4496, 0.1956], ["H", "2i", 0.069, 0.396, 0.7169], ["H", "2i", 0.0727, 0.012, 0.9061], ["H", "2i", 0.1273, 0.1595, 0.2588], ["H", "2i", 0.1135, 0.4015, 0.8912], ["H", "2i", 0.2365, 0.4771, 0.4599], ["H", "2i", 0.2501, 0.7399, 0.1293], ["H", "2i", 0.2825, 0.8714, 0.3492], ["H", "2i", 0.3436, 0.6502, 0.7369], ["H", "2i", 0.3843, 0.3394, 0.3735], ["H", "2i", 0.3663, 0.9346, 0.5592], ["H", "2i", 0.393, 0.3265, 0.5441], ["H", "2i", 0.5016, 0.4987, 0.8211], ["O", "2i", 0.0981, 0.7403, 0.4967], ["O", "2i", 0.2745, 0.2078, 0.101], ["O", "2i", 0.3825, 0.6659, 0.9396], ["N", "2i", 0.0051, 0.1487, 0.3192]], "relaxed_in": "r²SCAN+rVV10", "before_relaxation": {"source": "a measured one from the Crystallography Open Database", "space_group": "P-1", "cell": {"a": 5.737, "b": 8.549, "c": 10.637, "alpha": 93.97, "beta": 99.35, "gamma": 95.31}, "sites": [["C", "2i", 0.0429, 0.2452, 0.4243], ["C", "2i", 0.1111, 0.4745, 0.8043], ["C", "2i", 0.1986, 0.9657, 0.729], ["C", "2i", 0.2181, 0.0391, 0.8526], ["C", "2i", 0.2761, 0.3483, 0.4466], ["C", "2i", 0.3456, 0.5758, 0.8145], ["C", "2i", 0.3745, 0.0031, 0.6561], ["C", "2i", 0.4084, 0.8178, 0.1692], ["C", "2i", 0.4132, 0.1471, 0.9026], ["C", "2i", 0.4265, 0.2279, 0.0329], ["C", "2i", 0.4297, 0.8896, 0.292], ["H", "2i", 0.0163, 0.4576, 0.1909], ["H", "2i", 0.0782, 0.4097, 0.7225], ["H", "2i", 0.0981, 0.0152, 0.9023], ["H", "2i", 0.107, 0.147, 0.2651], ["H", "2i", 0.1198, 0.406, 0.8747], ["H", "2i", 0.2465, 0.4593, 0.4548], ["H", "2i", 0.2739, 0.7455, 0.1343], ["H", "2i", 0.3094, 0.8654, 0.3415], ["H", "2i", 0.3396, 0.6463, 0.7443], ["H", "2i", 0.3591, 0.3297, 0.3743], ["H", "2i", 0.3608, 0.9556, 0.5715], ["H", "2i", 0.3744, 0.323, 0.5254], ["H", "2i", 0.4765, 0.509, 0.8099], ["O", "2i", 0.0995, 0.7439, 0.5024], ["O", "2i", 0.2817, 0.2044, 0.1025], ["O", "2i", 0.3811, 0.667, 0.9373], ["N", "2i", 0.0038, 0.1431, 0.3166]]}}, "measured": ["Measured at 120 K: a = 5.737 Å, b = 8.549 Å, c = 10.637 Å, α = 93.97°, β = 99.35° and γ = 95.31° (Crystal Structure Report Archive 1374, 2008; COD 1520160). The relaxed volume is 5.7% smaller. In the measured cell, the relaxed fractional coordinates put every atom but H within 0.09 Å of its measured place, and every H within 0.23 Å. A measured place of H is often rough, above all where it was found with X-rays, which hardly see H and put it too near the atom that it is bonded to."], "notes_on_the_results": {"notes": ["DFT reaches this structure both by itself and after a learned potential has taken the relaxation's first steps. No distortion of lower symmetry was looked for, except any that an order of spins or orbitals brings, so the crystal may be unstable against one.", "Its volume ends 6% smaller than in the measured structure from which it began. The calculation leaves out thermal and zero-point expansion.", "The strongest bonds, judged by their lengths, form separate C₁₁H₁₃O₃N groups, and the shortest contact between those is H–O at 2.02 Å. Between atoms other than H it is O–N at 3.00 Å.", "No moments survive from a start with parallel spins.", "The band gap is direct, at the zone-boundary point k = (−0.5, 0.5, 0.5). The valence bands are as high at a point near k = (0.5, 0.29, −0.25), to within 0.01 eV. Here k is in the reciprocal axes of the conventional cell."]}, "run_times": {"relaxation_and_ground_state": ["The learned potential PET-MAD, first guess at the structure, which DFT may not use (56 atoms): 37 s on 4 vCPUs (Intel Xeon).", "r²SCAN+rVV10 single point, 2 runs (56 atoms, spin-polarised): 17 s (20 k-points) and 19 s (24 k-points) on 16 vCPUs (Intel Xeon).", "r²SCAN+rVV10 relaxation, 5 runs (56 atoms): from 12 s (24 k-points, 2 steps) to 49 s (24 k-points, 14 steps) on 16 vCPUs, summing to 2.4 min.", "r²SCAN+rVV10 single point with band energies, 2 runs (56 atoms, 24 k-points): 22 s (bands at 23 k-points) and 28 s (bands at 70 k-points) on 16 vCPUs (Intel Xeon).", "Together these used 64 vCPU-minutes."]}}